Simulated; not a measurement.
{"formula": "Li3GaAl2O6", "space_group": "C2/m", "property": "spin–orbit splittings at the band edges", "method": {"name": "r²SCAN with spin–orbit coupling", "program": "dft", "known_error": "In our tests on 11 semiconductors with no atom heavier than tellurium, r²SCAN's split-off energies were typically 5% under the measured ones (in Carrier and Wei, arXiv:cond-mat/0403409), while its gaps are usually too narrow, and its spin splittings have had only one test against measurement (Sakano et al., arXiv:1205.3005)."}, "notes": ["The bands, and so the gap, were made self-consistent with spin–orbit coupling, with no atom moved.", "The crystal has an inversion, which with time reversal keeps every level twofold, so no band's spins are split.", "Coordinates of k are in the reciprocal axes of the conventional cell.", "The remaining notes are on the crystal's structure and ground state.", "The gap in r²SCAN is typically 20 to 30% too narrow, by our tests."], "values": {"r²SCAN_gap_without_the_coupling_eV": 6.16, "r²SCAN_gap_with_the_coupling_eV": 6.16, "valence_top_at": "zone-boundary point k = (0, 1, 0)", "conduction_bottom_at": "Γ", "valence_spin_splitting_meV": 0, "valence_spin_splitting_coefficient_α_eV_Å": 0, "conduction_spin_splitting_meV": 0, "conduction_spin_splitting_coefficient_α_eV_Å": 0}, "structure": {"cell": {"a": 4.911, "b": 8.507, "c": 5.025, "beta": 109.02}, "sites": [["Li", "2a", 0, 0, 0], ["Li", "4g", 0, 0.3322, 0], ["Ga", "2d", 0, 0.5, 0.5], ["Al", "4h", 0, 0.1667, 0.5], ["O", "4i", 0.2293, 0, 0.719], ["O", "8j", 0.2444, 0.3283, 0.7179]], "relaxed_in": "r²SCAN", "starting_structure": "a calculated one from the Alexandria database"}, "ground_state": {"method": "r²SCAN", "program": "dft", "energy_above_hull_meV_per_atom": 21, "magnetic_order": "none"}, "notes_on_the_results": {"notes": ["Without the coupling, neither edge is a threefold level that lies clear of the other bands, so no split-off energy is given."]}, "run_times": {"this_property": ["r²SCAN+SOC single point with band energies (12 atoms, 100 k-points, with a search for the band edges over many further k-points): 7 s on 16 vCPUs (Intel Xeon)."]}}